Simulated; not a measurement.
{"step": "Cu(CH3CH(CH3)NC(CH3)NC(CH3)CH3)* → Cu* + CH3CH(CH3)NC(CH3)NC(CH3)CH3*", "face": "θ-CuAl₂(101)", "about": "Part of a network of reactions for the thermal atomic layer deposition of CuAl2 on itself. The slab was cut from the crystal at rev-vdW-DF2's lattice (a = 6.044, c = 4.870 Å), and is 6.3 Å thick, with its lowest 42% of atoms held and Al and Cu outermost. In rev-vdW-DF2 its surface energy is 20% above that of the lowest face that was tried, (001), at chemical potentials midway between those of the film's equilibria with its two neighbouring solids. In rev-vdW-DF2's tests of this slab with Cl, CO and an adatom, a finer k-mesh than the energies' moved an energy of adsorption by up to 0.03 eV (2.5%), a wider cell (where the site was the same) by 0.01 eV (1.1%), and more held layers by 0.11 eV (10.4%), where the percentages are of those energies' mean size. By rev-vdW-DF2's static energies this ending would take up more Al even at the film's Al-poor limit, so a lone fragment here binds to a face that would probably be partly covered. The film is taken to be this form of the crystal, though it may grow in another, or be amorphous.", "method": "Plane-wave PAW DFT in our DFT code. rev-vdW-DF2 made the structures and vibrations, from starts that learned potentials proposed, and r²SCAN+rVV10, optB88-vdW and RPBE are single points on those structures. optB88-vdW is close kin to rev-vdW-DF2, so their agreement shows little, and RPBE has no dispersion, so it binds large fragments too weakly. A star marks what is adsorbed. Each fragment is alone in its cell on a clean face, where a film that grows is crowded and rough. Energies are electronic, with no zero-point energy unless they say so. The slab is Al64Cu32, with its lowest 40 atoms held, in a cell of 1.88 nm² by 25 Å, with a dipole correction. Its k-mesh is 2×2 shifted for structures and 2×2 shifted for energies, which are extrapolated from a Gaussian smearing of 0.2 eV. Each energy had a search for lower electronic states. rev-vdW-DF2's also tested for a magnet, and the other methods have spin only where it found one. Wavenumbers are with the slab held still, so by the reduced mass the stretch of a bond to one of its atoms is too low, by up to about half where that atom is much the lighter. Reactants and products are each at their lowest found, and apart, from runs that aren't among those timed here. Atoms count as bonded within 1.22 times the sum of their covalent radii plus 0.1 Å, and hollows of different stacking aren't told apart.", "search": "The learned potential PET-MAD began 32 scans, and refined the lowest, which it also tried at 24 other places. Another learned potential climbed from 32 copies of the lowest tops. DFT tried 1 of the lowest paths, and a lower one may exist. Moves between sites and conformers are taken to be faster than the step. One calculator jumped between all these structures, which is the likely cause of any warning on its trajectory's energy.", "known_errors": ["Against 15 barriers of small molecules on Ru, Rh, Ir and NiAl, derived from measurements (three are those of functionals that match molecular beams, one of them RPBE), the mean absolute error was 0.41 eV (46% of the mean size) in rev-vdW-DF2, 0.50 (55%) in r²SCAN+rVV10, 0.35 (39%) in optB88-vdW and 0.16 (18%) in RPBE. On average rev-vdW-DF2 put the 7 from the gas 0.56 eV (77%) too low, the 5 splittings on the surface 0.29 eV (31%) too low and the 3 recombinations 0.28 eV (22%) too high. In rev-vdW-DF2, 29 differences between them of over 0.2 eV (0.87 on average) were 58% off, and 86% had the right sign. So rev-vdW-DF2 missed our pass mark (0.2 eV and 25%, with differences under 50% off and 85% right in sign). RPBE met it. Trends between faces are barely tested. No measured case had a halogen, a precursor or a large ligand, or was on Mo or a silicide.", "In all 26 whole reactions that were checked against tabulated enthalpies (of metal halides, carbonyls and RuO₄), all four methods put the way from the gaseous precursor to the film too far uphill, by a mean 1.6 to 1.9 eV a molecule (47% to 57% of the mean size). Their spread doesn't show this error, and how it's shared among the steps is unknown.", "A random 162 steps were searched again on PET-MAD alone, about three times as hard and from another seed. In rev-vdW-DF2 its top was over 0.1 eV lower (about 14% of a typical barrier) in 24, and that much higher in 11. Only 10 of the lower ones were converged saddles that lead to the products, and those were at most 0.5 eV lower.", "As a test of the program alone, VASP made r²SCAN+rVV10 single points on the same structures for 1099 steps of smaller fragments without spin. Its barriers differed from our DFT code's by a mean 0.004 eV (0.6% of their mean size), and by at most 0.03."], "outcome": "The top is a saddle that was converged on DFT's forces, with a negative curvature along its mode. DFT relaxations from its two sides gave the structures before and after it. Those could stop at 0.05 eV/Å, so either may be a shelf and no true minimum.", "top_above_the_reactants_eV": {"rev-vdW-DF2": 0.2, "r²SCAN+rVV10": -0.03, "optB88-vdW": 0.25, "RPBE": 0.31, "range": "0.34 eV, 172% of their mean size (0.28 eV without RPBE)"}, "reaction_energy_eV": {"rev-vdW-DF2": -0.23, "r²SCAN+rVV10": -0.42, "optB88-vdW": -0.2, "RPBE": -0.12, "range": "0.30 eV, 124% of their mean size (0.22 eV without RPBE)", "signs": "agree"}, "rates": {"about": "By transition-state theory, at kT/h over the highest in free energy of the top and the two sides, with no tunnelling, diffusion or count of equivalent paths. Where two fragments meet, a constant is per site, and is to be multiplied by both coverages. The adsorbate's atoms vibrate harmonically on a rigid slab, with imaginary modes and those under 50 cm⁻¹ raised to that, which understates the entropy of what is loosely bound.", "°C": [200, 300, 400], "forward": {"rev-vdW-DF2_zero_point_change_to_the_top_eV": -0.02, "rev-vdW-DF2_prefactor_over_the_top_at_300_°C_per_s": "3.6e+12", "log10_rate_constant_per_s": {"rev-vdW-DF2": [10.6, 11.0, 11.2], "r²SCAN+rVV10": [13.0, 13.0, 13.0], "optB88-vdW": [10.1, 10.6, 10.9], "RPBE": [9.5, 10.0, 10.4], "range": [3.5, 3.0, 2.6], "range_without_RPBE": [2.9, 2.4, 2.1]}}, "backward": {"rev-vdW-DF2_zero_point_change_to_the_top_eV": -0.01, "rev-vdW-DF2_prefactor_over_the_top_at_300_°C_per_s": "4.9e+12", "log10_rate_constant_per_s": {"rev-vdW-DF2": [8.2, 9.0, 9.6], "r²SCAN+rVV10": [8.6, 9.4, 9.9], "optB88-vdW": [8.0, 8.8, 9.4], "RPBE": [8.2, 9.0, 9.6], "range": [0.6, 0.6, 0.5], "range_without_RPBE": [0.6, 0.6, 0.5]}}}, "in_rev-vdW-DF2": {"apart": {"Cu(CH3CH(CH3)NC(CH3)NC(CH3)CH3)*": "Cu to 5 Al and 1 Cu; C to 1 Al; N to 1 Al", "Cu*": "Cu to 5 Al and 1 Cu", "CH3CH(CH3)NC(CH3)NC(CH3)CH3*": "C to 1 Al; N to 1 Al and 1 Cu; N to 1 Al"}, "along_the_path": {"before": {"eV_against_the_top_on_the_structures_mesh": -0.02, "parting_Cu1–N17_Å": 2.21, "bonded": "Cu to 5 Al and 1 Cu; C to 1 Al; N to 1 Cu; N to 1 Al"}, "top": {"eV_against_the_top_on_the_structures_mesh": 0.0, "parting_Cu1–N17_Å": 2.61, "bonded": "Cu to 5 Al and 1 Cu; C to 1 Al; N to 1 Cu; N to 1 Al"}, "after": {"eV_against_the_top_on_the_structures_mesh": -0.18, "parting_Cu1–N17_Å": 3.57, "bonded": "Cu to 5 Al and 1 Cu; C to 1 Al; N to 1 Cu; N to 1 Al"}}, "at_the_top": {"bonds_to_the_slab_Å": {"Cu1–Al(s)": [2.37, 2.56, 2.61, 2.62, 2.66], "Cu1–Cu(s)": [2.53], "C6–Al(s)": [2.07], "N11–Cu(s)": [1.96], "N17–Al(s)": [1.95]}, "own_bonds_Å": {"C2–C6": 1.53, "C6–C7": 1.53, "C6–N11": 1.49, "N11–C12": 1.31, "C12–C13": 1.51, "C12–N17": 1.38, "N17–C18": 1.5, "C18–C20": 1.53, "C18–C24": 1.53}, "bader_charge_e": -2.17, "bader_charges_e": {"Cu1": -0.82, "C2": -0.0, "C6": -0.24, "C7": 0.02, "N11": -1.15, "C12": 0.98, "C13": 0.01, "N17": -1.32, "C18": 0.33, "C20": 0.01, "C24": -0.0}, "work_function_eV": {"clean": 4.58, "with_it": 3.86}, "d_band_centre_of_the_bonded_atoms_when_clean_eV": -3.3, "largest_move_of_a_slab_atom_Å": 0.23, "wavenumbers_cm-1": "27i 52 62 64 99 102 110 124 131 150 166 178 191 215 230 236 250 271 306 319 368 377 408 423 460 488 537 573 687 766 816 865 895 902 917 921 975 994 1004 1020 1080 1101 1108 1123 1146 1155 1275 1306 1338 1342 1345 1355 1360 1363 1415 1418 1420 1424 1427 1435 1437 1438 1442 1467 1481 2875 2889 2900 2924 2951 2958 2960 2967 2975 2978 2991 2994 3004 3007 3050 3076", "structure_Å": "Cu1 0.00 0.00 0.25; C2 -1.31 4.62 2.46; H3 -1.26 4.46 3.55; H4 -0.35 4.34 2.01; H5 -1.43 5.71 2.31; C6 -2.50 3.90 1.80; C7 -3.77 4.09 2.63; H8 -3.66 3.66 3.64; H9 -4.00 5.16 2.75; H10 -4.64 3.60 2.15; N11 -2.35 2.45 1.47; C12 -1.95 1.49 2.27; C13 -1.29 1.78 3.60; H14 -2.01 2.13 4.35; H15 -0.77 0.90 4.00; H16 -0.54 2.56 3.45; N17 -2.05 0.17 1.85; C18 -2.17 -0.86 2.93; H19 -2.27 -0.33 3.88; C20 -0.95 -1.77 3.03; H21 -0.02 -1.19 3.12; H22 -1.03 -2.44 3.90; H23 -0.86 -2.40 2.13; C24 -3.47 -1.66 2.76; H25 -3.45 -2.26 1.84; H26 -4.34 -0.99 2.72; H27 -3.60 -2.35 3.60; Al(s) 0.60 0.07 -2.05; Al(s) 0.12 -2.50 -0.67; Al(s) -0.31 2.39 -0.78; Cu(s) 2.22 -1.10 -0.25; Al(s) -2.59 -0.25 0.02; Al(s) 2.14 1.39 0.07; Al(s) -2.81 4.79 -0.04; Cu(s) -2.95 2.13 -0.37"}}, "notes": ["Whatever has over nine atoms other than H is in a wider cell than the rest. Each energy is taken against its own cell's clean slab.", "In r²SCAN+rVV10 the top lies below the reactants or the products, so the barrier is only the rise to the higher of those."], "run_times": ["a search for a fragment's poses with the learned potential PET-MAD (123 atoms): 1,568 s on 16 vCPUs (AMD EPYC).", "a search for a step's saddles with the learned potential PET-MAD (123 atoms): 1,912 s on 16 vCPUs (Intel Xeon).", "rev-vdW-DF2 search for a saddle and its ends in our DFT code, with the learned potential PET-MAD choosing the steps (123 atoms): 2,300 s on 16 vCPUs (Intel Xeon).", "rev-vdW-DF2 relaxation of a slab in our DFT code (96 atoms): 142 s on 16 vCPUs (Intel Xeon).", "rev-vdW-DF2 single point on a slab in our DFT code, with a search for lower electronic states, 3 runs (96 to 123 atoms): 40 to 200 s each on 16 vCPUs (AMD EPYC, Intel Xeon).", "r²SCAN+rVV10 single point on a slab in our DFT code, with a search for lower electronic states, 2 runs (96 to 123 atoms): 104 to 136 s each on 16 vCPUs (AMD EPYC, Intel Xeon).", "optB88-vdW single point on a slab in our DFT code, with a search for lower electronic states, 2 runs (96 to 123 atoms): 31 to 52 s each on 16 vCPUs (AMD EPYC).", "RPBE single point on a slab in our DFT code, with a search for lower electronic states, 2 runs (96 to 123 atoms): 27 to 36 s each on 16 vCPUs (AMD EPYC).", "searches for saddles and their ends with a learned potential, and not DFT (123 atoms): 19 s on one shared H100.", "rev-vdW-DF2 force constants of an adsorbate by finite differences in our DFT code, 5 runs (123 atoms): 693 to 2,184 s each on 16 vCPUs (AMD EPYC, Intel Xeon)."]}